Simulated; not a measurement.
{"formula": "Cs4Cl3F", "space_group": "Cmmm", "property": "band gap", "method": {"name": "HSE06, without phonons or spin–orbit coupling, but for the values that name the coupling", "program": "dft"}, "structure": {"cell": {"a": 9.477, "b": 13.373, "c": 4.729}, "sites": [["Cs", "4g", 0.2253, 0, 0], ["Cs", "4j", 0, 0.2299, 0.5], ["Cl", "2c", 0.5, 0, 0.5], ["Cl", "4e", 0.25, 0.25, 0], ["F", "2d", 0, 0, 0.5]], "relaxed_in": "r²SCAN+rVV10", "starting_structure": "a calculated one from the Alexandria database"}, "values": {"band_gap_eV": 6.14, "gap_type": "direct", "valence_top_at": "Γ", "conduction_bottom_at": "Γ", "least_direct_gap_eV": 6.14, "band_gap_with_spin_orbit_eV": 6.12}, "ground_state": {"method": "r²SCAN+rVV10", "program": "dft", "energy_above_hull_meV_per_atom": 66, "band_gap_eV": 5.32, "magnetic_order": "none"}, "notes_on_the_results": {"notes": ["The gap with spin–orbit coupling is HSE06's, less the 0.02 eV that the coupling takes from the gap in r²SCAN on this structure.", "The remaining notes are on the crystal's structure and ground state.", "Another structure of this formula, one from Alexandria in space group P2/c, lies 6 meV per atom below the crystal."], "on_the_method": {"known_error": "In our tests on 19 halides to which it gave over 6 eV, HSE06 was 2 eV narrower than the measured gap on average."}}, "run_times": {"this_property": ["HSE06 single point with band energies (8 atoms, 16 k-points, bands at 1 k-point): 7 s on 16 vCPUs (Intel Xeon).", "r²SCAN single point, 2 runs (8 atoms): 9 s (32 k-points) and 11 s (120 k-points) on 4 vCPUs (Intel Xeon).", "r²SCAN single point with band energies, 2 runs (8 atoms, 32 k-points): 14 s (bands at 15 k-points) and 26 s (bands at 64 k-points) on 4 vCPUs (Intel Xeon).", "r²SCAN+SOC single point with band energies (8 atoms, 32 k-points, with a search for the band edges over many further k-points): 7 s on 16 vCPUs (AMD EPYC).", "Together these used 7.7 vCPU-minutes.", "Of these, the runs added for a study of the band edges with spin–orbit coupling (methods run: r²SCAN, r²SCAN+SOC) used 5.9 vCPU-minutes.", "A calculation may also rest on runs that weren't added for it."]}}